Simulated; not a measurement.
{"formula": "CoP2O6", "space_group": "C2/c", "property": "phonon spectrum", "method": {"name": "harmonic phonons by finite displacements in r²SCAN+U", "program": "The DFT code for the forces and phonopy 4.13 for the interpolation, with our own scripts for the force constants and sums", "known_error": "In our tests of r²SCAN on magnetic insulators, mostly with a U, the highest optical frequency at Γ, without any longitudinal shift, was typically 1% from the measured one and at worst 35% (17 crystals), and the entropy, which lacks the spins' part, up to 22% too low (4)."}, "notes": ["The force constants are from frozen waves at 8 distinct wavevectors, on a superlattice that is at least 14 Å across.", "Its magnetic state has less symmetry than its space group, as has any distortion that comes with it, which can split modes, and where it makes two kinds of one named point, the softer is listed.", "The LO–TO splitting is from Born charges and ε∞ found by perturbation theory with PBEsol+U, on the crystal as relaxed in PBEsol+U, with a U of 3.32 eV on Co, so the longitudinal modes and the highest frequency are less sure than the rest.", "The optical frequencies at Γ are without the shift of the longitudinal modes.", "The sums over the modes are given whether or not the crystal survives to each temperature, and leave out anharmonicity, thermal expansion and the spins' part.", "The forces are those of its calculated ferrimagnetic order at 0 K.", "An instability between the calculated wavevectors could be missed, as could a weak one to a uniform strain.", "The Debye temperature is that of a Debye spectrum with the same mean frequency, and can lie far from the usual one, which rests on the sound waves.", "The dispersion's lines are in the reciprocal axes of the conventional cell, and run from Γ up to the wave that doubles the primitive cell. A point with * is interpolated, which is least sure for the lowest branches, and can make a real mode imaginary. At ζ = 0 the longitudinal modes have their shift for that direction. The moments make some equivalent directions unlike. Each line is only one of those, and its indices don't say which. Only the lowest and the highest modes are listed, and … stands for the rest.", "Wavevectors q are in the reciprocal axes of the conventional cell.", "The remaining notes are on the crystal's structure and ground state.", "In our tests on oxides, the gap in r²SCAN with a U missed measured ones by 0.5 eV on average, and was about as often too wide as too narrow.", "r²SCAN+U can choose the wrong magnetic order, or give one to a crystal that really has none."], "caution": "The crystal's structure or ground state is in some doubt; see the notes after the results.", "structure": {"cell": {"a": 11.808, "b": 8.31, "c": 9.961, "beta": 118.6}, "sites": [["Co", "4c", 0.25, 0.25, 0], ["Co", "4e", 0, 0.5527, 0.25], ["P", "8f", 0.009, 0.2372, 0.4764], ["P", "8f", 0.1964, 0.0077, 0.6957], ["O", "8f", 0.0348, 0.3795, 0.408], ["O", "8f", 0.0477, 0.2574, 0.917], ["O", "8f", 0.0793, 0.113, 0.1558], ["O", "8f", 0.1406, 0.1387, 0.5622], ["O", "8f", 0.201, 0.4197, 0.8239], ["O", "8f", 0.2329, 0.0791, 0.846]], "relaxed_in": "r²SCAN+U (U = 2.3 eV on Co)", "starting_structure": "a measured one from the Crystallography Open Database"}, "values": {"has_imaginary_modes": false, "highest_frequency_cm-1": 1374, "optical_frequencies_at_gamma_cm-1": [66, 75, 91, 91, 95, 106, 129, 131, 134, 136, 148, 154, 156, 166, 169, 173, 180, 183, 187, 192, 200, 209, 210, 212, 214, 216, 227, 227, 235, 242, 242, 258, 269, 280, 283, 293, 304, 312, 321, 327, 329, 335, 340, 343, 345, 368, 369, 379, 383, 398, 402, 409, 409, 430, 441, 445, 446, 454, 458, 491, 494, 501, 516, 526, 530, 539, 561, 564, 567, 574, 582, 593, 601, 654, 673, 704, 704, 727, 732, 780, 805, 911, 911, 996, 1009, 1009, 1020, 1029, 1037, 1062, 1071, 1083, 1101, 1107, 1109, 1129, 1150, 1269, 1273, 1274, 1275, 1283, 1305, 1324, 1331], "highest_longitudinal_frequency_at_gamma_cm-1": 1361, "frequencies_at_zone_boundary_cm-1": {"q = (1, 0, 0)": [41, 77, 79, 95, 99, 100, 100, 104, 112, 119, 126, 131, 138, 143, 149, 154, 164, 167, 174, 175, 179, 191, 192, 202, 204, 208, 211, 213, 224, 225, 233, 237, 244, 253, 254, 258, 273, 288, 291, 291, 309, 328, 333, 334, 336, 341, 344, 356, 365, 370, 388, 389, 397, 397, 399, 412, 434, 436, 441, 445, 449, 454, 487, 489, 510, 518, 525, 540, 549, 554, 560, 568, 577, 588, 594, 600, 662, 670, 701, 711, 725, 751, 775, 798, 911, 911, 986, 1001, 1025, 1036, 1050, 1063, 1070, 1097, 1099, 1102, 1108, 1114, 1120, 1148, 1263, 1266, 1281, 1282, 1284, 1294, 1314, 1374], "q = (0, 0, 1/2)": [59, 59, 67, 67, 75, 75, 100, 100, 108, 108, 120, 120, 148, 148, 154, 154, 160, 160, 165, 165, 195, 196, 198, 198, 205, 205, 215, 215, 231, 232, 237, 237, 251, 251, 256, 256, 282, 282, 293, 293, 318, 318, 331, 331, 336, 336, 348, 348, 360, 360, 387, 387, 402, 402, 408, 408, 436, 436, 444, 444, 456, 456, 500, 500, 515, 515, 524, 524, 560, 560, 565, 565, 579, 579, 598, 598, 664, 665, 709, 709, 730, 730, 793, 793, 911, 911, 1014, 1014, 1018, 1018, 1039, 1039, 1067, 1067, 1098, 1098, 1108, 1108, 1141, 1141, 1269, 1269, 1280, 1280, 1308, 1308, 1341, 1341], "q = (1/2, 1/2, 1/2)": [61, 65, 75, 79, 87, 89, 93, 99, 112, 114, 118, 133, 141, 146, 148, 153, 160, 168, 172, 178, 187, 195, 197, 200, 201, 210, 214, 216, 224, 227, 227, 231, 231, 245, 253, 265, 272, 285, 289, 302, 318, 327, 327, 337, 340, 343, 343, 352, 368, 376, 381, 387, 394, 400, 400, 403, 431, 432, 445, 450, 450, 455, 502, 505, 508, 516, 524, 531, 548, 558, 567, 567, 580, 582, 598, 599, 661, 661, 705, 708, 728, 740, 788, 794, 911, 911, 998, 1003, 1026, 1028, 1047, 1063, 1070, 1073, 1087, 1094, 1111, 1118, 1131, 1143, 1268, 1276, 1282, 1285, 1288, 1306, 1317, 1363], "q = (1/2, 1/2, 0)": [63, 70, 74, 87, 88, 89, 96, 102, 106, 117, 126, 132, 136, 138, 153, 156, 158, 166, 171, 176, 180, 185, 195, 195, 202, 203, 214, 215, 223, 226, 232, 242, 243, 251, 253, 260, 275, 285, 290, 296, 318, 320, 332, 334, 337, 344, 345, 355, 372, 373, 379, 386, 399, 402, 406, 407, 428, 435, 444, 448, 450, 456, 492, 498, 511, 520, 524, 526, 553, 565, 568, 568, 578, 585, 596, 599, 656, 667, 701, 708, 724, 744, 790, 796, 911, 911, 993, 995, 1023, 1032, 1056, 1064, 1067, 1077, 1086, 1105, 1110, 1123, 1135, 1143, 1270, 1272, 1273, 1274, 1300, 1306, 1312, 1360], "q = (1, 0, 1/2)": [64, 64, 75, 76, 96, 96, 116, 116, 121, 121, 134, 134, 142, 142, 149, 149, 165, 165, 168, 168, 183, 183, 186, 186, 214, 214, 218, 218, 222, 222, 225, 225, 251, 251, 260, 260, 279, 279, 290, 290, 323, 323, 334, 334, 339, 339, 347, 347, 368, 368, 386, 386, 398, 398, 404, 404, 434, 434, 445, 445, 451, 451, 499, 499, 518, 519, 525, 525, 548, 548, 563, 563, 584, 584, 596, 596, 662, 662, 708, 708, 734, 734, 790, 790, 911, 911, 1001, 1001, 1023, 1023, 1066, 1066, 1076, 1076, 1095, 1095, 1111, 1111, 1132, 1132, 1269, 1269, 1276, 1276, 1296, 1296, 1346, 1346]}, "dispersion_cm-1": {"(ζ, 0, 0)": {"ζ = 0": [0, 0, 0, 66, 75, 91, 92, 95, 106, 129, 131, 134, 136, 148, 154, 157, 169, "…", 1276, 1285, 1305, 1324, 1331], "ζ = 1/2*": [39, 50, 68, 69, 83, 91, 99, 106, 109, 113, 119, 133, 143, 152, 155, "…", 1285, 1287, 1296, 1310, 1361], "ζ = 1": [41, 77, 79, 95, 99, 100, 100, 104, 112, 119, 126, 131, 138, 143, 149, "…", 1282, 1284, 1294, 1314, 1374]}, "(0, ζ, 0)": {"ζ = 0": [0, 0, 0, 66, 75, 91, 91, 96, 106, 129, 131, 135, 136, 148, 154, 156, 166, "…", 1281, 1283, 1305, 1331, 1361], "ζ = 1/2*": [62, 72, 73, 84, 90, 90, 102, 104, 109, 118, 129, 132, 138, 145, 147, "…", 1276, 1287, 1307, 1318, 1366], "ζ = 1": [41, 77, 79, 95, 99, 100, 100, 104, 112, 119, 126, 131, 138, 143, 149, "…", 1282, 1284, 1294, 1314, 1374]}, "(0, 0, ζ)": {"ζ = 0": [0, 0, 0, 66, 75, 91, 92, 95, 106, 129, 131, 134, 137, 148, 154, 158, 167, "…", 1275, 1305, 1324, 1331, 1341], "ζ = 1/4*": [31, 41, 48, 71, 71, 90, 90, 97, 107, 116, 125, 133, 142, 148, 153, "…", 1277, 1305, 1317, 1337, 1342], "ζ = 1/2": [59, 59, 67, 67, 75, 75, 100, 100, 108, 108, 120, 120, 148, 148, 154, 154, 160, 160, 165, 165, "…", 1269, 1269, 1280, 1280, 1308, 1308, 1341, 1341]}}, "density_of_states": {"bin_width_cm-1": 100, "percent_of_modes": [6, 16, 15, 13, 9, 12, 2, 5, 0, 3, 8, 4, 5, 3]}, "mean_frequency_cm-1": 520, "mean_frequency_by_element_cm-1": {"Co": 204, "P": 642, "O": 532}, "debye_temperature_of_the_mean_frequency_K": 998, "widest_gap_cm-1": 112, "branch_groups": [{"branches": 56, "range_cm-1": [0, 412], "kinetic_energy_percent": {"O": 65, "Co": 21, "P": 14}}, {"branches": 6, "range_cm-1": [428, 459], "kinetic_energy_percent": {"O": 68, "P": 30}}, {"branches": 14, "range_cm-1": [487, 601], "kinetic_energy_percent": {"O": 76, "P": 23}}, {"branches": 2, "range_cm-1": [654, 673], "kinetic_energy_percent": {"O": 52, "P": 48}}, {"branches": 2, "range_cm-1": [701, 714], "kinetic_energy_percent": {"P": 63, "O": 37}}, {"branches": 2, "range_cm-1": [723, 751], "kinetic_energy_percent": {"O": 50, "P": 49}}, {"branches": 2, "range_cm-1": [775, 805], "kinetic_energy_percent": {"P": 72, "O": 28}}, {"branches": 2, "range_cm-1": [910, 912], "kinetic_energy_percent": {"O": 87, "P": 13}}, {"branches": 14, "range_cm-1": [986, 1151], "kinetic_energy_percent": {"O": 77, "P": 23}}, {"branches": 8, "range_cm-1": [1263, 1374], "kinetic_energy_percent": {"O": 60, "P": 40}}], "zero_point_energy_meV_per_atom": 96.8, "vibrational_free_energy_meV_per_atom": {"50 K": 97, "100 K": 95, "200 K": 88, "298 K": 75, "600 K": 3, "1000 K": -142}, "vibrational_entropy_J_per_K_mol_atoms": {"50 K": 1.0, "100 K": 3.9, "200 K": 10.2, "298 K": 15.8, "600 K": 28.9, "1000 K": 40.3}, "isochoric_heat_capacity_J_per_K_mol_atoms": {"50 K": 2.3, "100 K": 6.3, "200 K": 12.2, "298 K": 15.8, "600 K": 21.2, "1000 K": 23.3}, "isochoric_specific_heat_at_298_K_J_per_g_K": 0.656, "mean_on_site_force_constant_N_per_m": {"Co": 174, "P": 1032, "O": 395}, "rms_displacement_along_one_axis_at_298_K_Å": {"Co": 0.08, "P": 0.076, "O": 0.108}, "rms_displacement_along_one_axis_at_0_K_Å": {"Co": 0.041, "P": 0.041, "O": 0.06}, "rms_displacement_by_axis_at_298_K_Å": {"Co": {"a": 0.083, "b": 0.077, "c": 0.084}, "P": {"a": 0.078, "b": 0.073, "c": 0.083}, "O": {"a": 0.104, "b": 0.11, "c": 0.107}}}, "ground_state": {"method": "r²SCAN+U", "program": "dft", "energy_above_hull_meV_per_atom": 0, "magnetic_order": "ferrimagnetic", "kind_of_order_is_decided_in_this_method": false}, "notes_on_the_results": {"notes": ["The zone's boundary is listed only where a wave doubles the cell. The softest mode there has 79% of its kinetic energy on O and 18% on Co. O moves furthest.", "The remaining notes are on the crystal's structure and ground state.", "The magnetic order is undecided, since the lowest states are too close to rank with confidence."]}, "run_times": {"this_property": ["r²SCAN+U single point, 502 runs (spin-polarised): from 22 s (36 atoms, 32 k-points) to 3.2 min (72 atoms, 16 k-points) on 16 vCPUs, summing to 10 h.", "PBEsol+U single point, 3 runs (36 atoms, spin-polarised): from 19 s (30 k-points) to 39 s (100 k-points) on 16 vCPUs (AMD EPYC), summing to 85 s.", "PBEsol+U search for the lowest filling of the orbitals (36 atoms, 9 k-points, spin-polarised, light settings): 4.3 min on 4 vCPUs (AMD EPYC).", "PBEsol+U relaxation (36 atoms, 30 k-points, spin-polarised, 8 steps): 33 s on 16 vCPUs (AMD EPYC).", "PBEsol+U single point with band energies, 3 runs (36 atoms, 100 k-points, spin-polarised): from 45 s (bands at 31 k-points) to 71 s (bands at 106 k-points) on 16 vCPUs (AMD EPYC), summing to 2.8 min.", "PBEsol+U DFPT permittivity and Born charges with their ground state (36 atoms, 24 k-points, spin-polarised): 7.5 min on 16 vCPUs (AMD EPYC).", "phonopy, phonon spectrum and thermal properties from given force constants (36 atoms): 20 s on 4 vCPUs (AMD EPYC).", "phonopy, phonon density of states from given force constants (36 atoms): 7 s on 4 vCPUs (AMD EPYC).", "phonopy, phonon dispersion from given force constants (36 atoms): 2 s on 4 vCPUs (AMD EPYC).", "Together these used 164 vCPU-hours."]}}